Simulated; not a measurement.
{"formula": "Fe4Pd5", "space_group": "P6_3/mcm", "property": "electric field gradients and quadrupole couplings", "method": {"name": "r²SCAN", "program": "our DFT code", "known_error": "In our tests on 74 crystals, none a known magnet or with a U, 83 quadrupole couplings lay typically 10% from the measured ones, but small ones can be far off, and in four salts with nearly degenerate d orbitals Fe's Mössbauer splittings were mostly 1.6 to 3 times too large."}, "notes": ["The gradients are for atoms at rest. Vzz is the tensor's principal value of largest size. A coupling is the size of eQVzz/h, for the isotope's tabulated quadrupole moment Q (Stone, IAEA, INDC(NDS)-0833, 2021). A site's number counts its element's sites in the structure's order.", "The gradients are those of the magnetic state, whose order, uneven filling of the orbitals or slight distortion can give a site a gradient or an asymmetry that the structure's symmetry forbids. Where it makes a site's atoms differ, the largest is given. An NQR line leaves out the hyperfine field of that order, which would split it.", "The remaining notes are on the crystal's structure and ground state.", "r²SCAN puts the magnetic metals Cr, Fe and Co too low in energy beside many of their compounds, so one that has been made can seem unstable, most of all where that element is among its competing phases.", "r²SCAN can give a metal moments that are too large, or that the real one lacks, and can choose the wrong order."], "caution": "Some of these results are doubtful; see the notes after them.", "structure": {"cell": {"a": 7.493, "c": 5.222}, "sites": [["Fe", "2b", 0, 0, 0], ["Fe", "6g", 0.3361, 0, 0.25], ["Pd", "4d", "1/3", "2/3", 0], ["Pd", "6g", 0.6751, 0, 0.25]], "relaxed_in": "r²SCAN", "starting_structure": "a calculated one from the Alexandria database"}, "values": {"sites": {"Fe1": {"Vzz_1e21_V_per_m2": -3.51, "asymmetry": 0.0}, "Fe2": {"Vzz_1e21_V_per_m2": 2.29, "asymmetry": 0.05}, "Pd1": {"Vzz_1e21_V_per_m2": -4.53, "asymmetry": 0.0, "Vzz_axis": "along c (towards a neighbouring Pd)", "isotope": "105Pd", "quadrupole_coupling_size_MHz": 72.4, "highest_NQR_line_MHz": 21.7}, "Pd2": {"Vzz_1e21_V_per_m2": 2.09, "asymmetry": 0.14, "Vzz_axis": "along c (towards a neighbouring Fe)", "isotope": "105Pd", "quadrupole_coupling_size_MHz": 33.3, "highest_NQR_line_MHz": 9.95}}}, "ground_state": {"method": "r²SCAN", "program": "our DFT code", "energy_above_hull_meV_per_atom": 75, "magnetic_order": "ferromagnetic"}, "notes_on_the_results": {"notes": ["At Pd2, a coarser mesh of k-points changes the gradient by 7%.", "By Löwdin's projections, Pd1's d orbitals hold 9.39 electrons, and dxy + dx²−y² − (dxz + dyz)/2 − dz² is +0.02, with z along the axis of Vzz; Pd2's d orbitals hold 9.36 electrons, and dxy + dx²−y² − (dxz + dyz)/2 − dz² is −0.03, with z along the axis of Vzz. These counts move charge from anions to cations, so they compare only between sites with like neighbours, and to about 0.03 electron. A positive imbalance makes Vzz more positive, but uneven p orbitals, which aren't counted, often outweigh it.", "The gradient at Pd1 and Pd2 is what is left of large parts that cancel. In our repeats of gradients over 0.3 × 10²¹ V/m² that passed our other checks, our DFT code's and VASP's sizes differed by over a quarter at 3 of 36 sites of Pd and 12 of 55 of Pt.", "At Fe1 and Fe2, a coarser mesh of k-points may change the gradient by up to a quarter, or by 0.04 × 10²¹ V/m² where it is small.", "The remaining notes are on the crystal's structure and ground state.", "Another structure of this formula, one from Alexandria in space group I4/mmm, lies 32 meV per atom below the crystal."]}, "run_times": {"this_property": ["Our DFT code, r²SCAN single point with electric field gradients, 2 runs (18 atoms, spin-polarised): 95 s (490 k-points) and 1.9 min (972 k-points) on 16 vCPUs (Intel Xeon).", "Our DFT code, r²SCAN single point (18 atoms, 490 k-points, spin-polarised): 75 s on 16 vCPUs (Intel Xeon).", "Together these used 76 vCPU-minutes."]}}